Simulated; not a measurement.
{"formula": "CsLi2(OH)3", "space_group": "P2_1/m", "property": "Seebeck coefficient against doping and temperature", "of": {"carriers": "holes"}, "method": {"name": "Boltzmann equation at a constant relaxation time, on HSE06's bands with spin–orbit coupling, as our own script fitted them to its levels and r²SCAN's", "program": "The DFT code and BoltzTraP2 26.3.1", "known_error": "In our only tests with gaps over 1 eV in r²SCAN, on three oxides and TiCoSb, whose gaps reach 2.2 eV, it fell short of all 14 measured coefficients, typically by a third."}, "notes": ["BoltzTraP2 interpolated the bands from 143 k-points that symmetry leaves distinct, and misses further points near the edges by about 1 meV.", "Each mass is that of one parabolic band with as many holes and the same conductivity or Seebeck coefficient.", "The values without an axis are for grains of all orientations side by side. In so low a symmetry the axes are the conductivity's principal ones, which are found anew at each doping and temperature.", "While one sign of carrier conducts, the coefficient depends on how the relaxation time changes with energy, and not on its length. The second set of values has scattering in proportion to the density of states, which in doped crystals missed measurements by more, nearly always falling short, and sometimes had the wrong sign.", "Doping only moves the Fermi level in the static crystal's bands, which is crude at 10²¹ per cm³. Phonon drag and polarons are left out, and whether the crystal can be so doped or so heated isn't calculated.", "The remaining notes are on the crystal's structure and ground state.", "The gap in r²SCAN is typically 20 to 30% too narrow, by our tests."], "caution": "Some of these results are doubtful; see the notes after them.", "structure": {"cell": {"a": 6.353, "b": 5.291, "c": 6.32, "beta": 106.17}, "sites": [["Cs", "2e", 0.2253, 0.25, 0.3436], ["Li", "4f", 0.3155, 0.5036, 0.8497], ["O", "2e", 0.0906, 0.25, 0.8163], ["O", "2e", 0.5705, 0.25, 0.9022], ["O", "2e", 0.712, 0.25, 0.3818], ["H", "2e", -0.0314, 0.25, 0.878], ["H", "2e", 0.6157, 0.25, 0.7692], ["H", "2e", 0.8409, 0.25, 0.5067]], "relaxed_in": "r²SCAN", "starting_structure": "a measured one from the Crystallography Open Database"}, "values": {"net_doping_per_cm3": [1e+18, 1e+19, 1e+20, 1e+21], "seebeck_coefficient_microvolt_per_K": {"300 K": [755, 557, 363, 188], "600 K": [846, 647, 449, 254], "900 K": [882, 684, 486, 288]}, "seebeck_coefficient_with_scattering_by_density_of_states_microvolt_per_K": {"300 K": [634, 436, 242, 80], "600 K": [765, 567, 369, 181], "900 K": [832, 634, 436, 242]}, "seebeck_coefficient_by_axis_microvolt_per_K": {"best conducting": {"300 K": [761, 563, 373, 199], "600 K": [846, 648, 449, 251], "900 K": [876, 678, 479, 280]}, "second": {"300 K": [737, 538, 337, 151], "600 K": [816, 618, 420, 226], "900 K": [864, 666, 468, 271]}, "third": {"300 K": [796, 598, 406, 246], "600 K": [897, 699, 500, 304], "900 K": [920, 722, 524, 325]}}, "conductivity_over_relaxation_time_1e18_per_ohm_m_s": {"300 K": [0.0048, 0.048, 0.47, 4.1], "600 K": [0.0027, 0.027, 0.27, 2.5], "900 K": [0.0019, 0.019, 0.19, 1.8]}, "conductivity_over_relaxation_time_by_axis_1e18_per_ohm_m_s": {"best conducting": {"300 K": [0.007, 0.07, 0.69, 6.5], "600 K": [0.0042, 0.042, 0.42, 3.9], "900 K": [0.0029, 0.029, 0.29, 2.7]}, "second": {"300 K": [0.0058, 0.057, 0.56, 4.2], "600 K": [0.0025, 0.025, 0.25, 2.2], "900 K": [0.0015, 0.015, 0.15, 1.4]}, "third": {"300 K": [0.0016, 0.016, 0.16, 1.5], "600 K": [0.0014, 0.014, 0.14, 1.4], "900 K": [0.0012, 0.012, 0.12, 1.2]}}, "fermi_level_below_the_valence_band_top_eV": {"300 K": [-0.16, -0.1, -0.04, 0.03], "600 K": [-0.39, -0.28, -0.16, -0.03], "900 K": [-0.65, -0.47, -0.29, -0.11]}, "conductivity_mass_in_electron_masses": {"300 K": [5.8, 5.9, 6.0, 6.9], "600 K": [10, 10, 11, 11], "900 K": [15, 15, 15, 16]}, "seebeck_mass_in_electron_masses": {"300 K": [7.6, 7.6, 7.8, 8.7], "600 K": [7.6, 7.6, 7.6, 7.5], "900 K": [6.8, 6.8, 6.8, 6.6]}, "highest_power_factor_over_relaxation_time_1e10_W_per_m_K2_s": {"300 K": 14, "600 K": 16, "900 K": 15}, "doping_at_that_power_factor_per_cm3": {"300 K": 1e+21, "600 K": 1e+21, "900 K": 1e+21}, "seebeck_coefficient_at_that_power_factor_microvolt_per_K": {"300 K": 188, "600 K": 254, "900 K": 288}, "gap_of_these_bands_eV": 6.14}, "ground_state": {"method": "r²SCAN", "program": "dft", "energy_above_hull_meV_per_atom": 0, "magnetic_order": "none"}, "notes_on_the_results": {"notes": ["The holes are so heavy that they may hop rather than move in bands, which the calculation assumes.", "The bands are r²SCAN's, corrected by a fit to HSE06's own levels at 58 k-points. Near the edges the fit misses a point that is left out of it by about 1 meV, on average.", "The bands have a gap of 6.14 eV, against a gap of 5.11 eV in r²SCAN with spin–orbit coupling.", "Within 0.3 eV of their top, the valence bands have maxima at Γ (one valley), at the zone-boundary point k = (0, 0.5, 0) (one valley, 0.06 eV lower), at Γ (one valley, 0.11 eV lower), at a point near k = (0.13, 0.39, −0.23) (one valley, 0.19 eV lower) and further off at other points. Here k is in the reciprocal axes of the conventional cell. Valleys with a barrier of under 15 meV between them count as one.", "The highest power factor is sought among the dopings of 10¹⁷ to 10²¹ per cm³ that give the coefficient the carriers' own sign, and leave the Fermi level within 0.5 eV of the gap. At 300, 600 and 900 K it is still rising at one of those limits.", "The remaining notes are on the crystal's structure and ground state.", "Learned potentials relaxed some other structures of this formula and put them higher, and DFT didn't calculate them, so one may still be lower."]}, "run_times": {"this_property": ["r²SCAN+SOC single point with band energies, 5 runs (18 atoms, 54 k-points): from 9 s (bands at 5 k-points) to 19 s (bands at 66 k-points) on 16 vCPUs (AMD EPYC), summing to 66 s.", "Gaussian-process model of a hybrid's correction to the bands, 3 runs: 2 s each on 4 vCPUs (AMD EPYC), summing to 6 s.", "HSE06+SOC single point with band energies, 2 runs (18 atoms, 24 k-points, light settings): 58 s (bands at 20 k-points) and 92 s (bands at 27 k-points) on 16 vCPUs (AMD EPYC).", "BoltzTraP2, band interpolation and Boltzmann transport (18 atoms, 12 bands, 143 irreducible k-points): 9 s on 4 vCPUs (AMD EPYC).", "BoltzTraP2, band interpolation and search for valleys (18 atoms, 12 bands, 143 irreducible k-points): 3 s on 4 vCPUs (AMD EPYC).", "Together these used 59 vCPU-minutes."]}}